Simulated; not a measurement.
{"formula": "C22H30N4O6", "space_group": "P-1", "property": "effective masses", "method": {"name": "r²SCAN+rVV10 without spin–orbit coupling or phonons, as the bare bands' conductivity masses, averaged over each edge's carriers at 300 K", "program": "The DFT code and BoltzTraP2 26.3.1", "known_error": "We have no test on crystals of molecules or on bands as narrow as its electrons', whose masses depend strongly on the functional, and whose real carriers often hop as small polarons."}, "notes": ["A carrier's mass is the harmonic mean over directions.", "The distance to the next band is the least at one k-point, among the states within 0.1 eV of the edge.", "A density-of-states mass gives the effective density of states at 300 K, and can lie under the conductivity mass where a band isn't parabolic.", "Values are capped at 50 mₑ. A heavier mass is only rough, and the interpolation's noise can make it far too light.", "Coordinates of k are in the reciprocal axes of the conventional cell.", "The remaining notes are on the crystal's structure and ground state.", "In a crystal of molecules, the gap in r²SCAN+rVV10 was typically 35 to 45% narrower than by G₀W₀ in our tests."], "values": {"electron_mass_mₑ": 22, "electron_masses_by_direction_mₑ": {"at 21° from the normal to the bc plane": 11, "at 15° from b": 23, "normal to the ab plane": "over 50"}, "electron_density_of_states_mass_mₑ": 9.5, "effective_density_of_conduction_states_at_300_K_per_cm3": 7.3e+20, "conduction_bottom_at": "zone-boundary point k = (0.5, 0, 0)", "distance_to_the_next_conduction_band_eV": 1.22, "hole_mass_mₑ": 1.9, "hole_masses_by_direction_mₑ": {"along a": 0.63, "at 13° from [01−1]": "over 50", "at 24° from [111]": "over 50"}, "hole_density_of_states_mass_mₑ": 5.5, "effective_density_of_valence_states_at_300_K_per_cm3": 3.2e+20, "valence_top_at": "zone-boundary point k = (0, 0, 0.5)", "distance_to_the_next_valence_band_eV": 0.86}, "structure": {"cell": {"a": 5.877, "b": 7.158, "c": 13.102, "alpha": 95.82, "beta": 103.82, "gamma": 96.39}, "sites": [["C", "2i", 0.0206, 0.3371, 0.2793], ["C", "2i", 0.0012, 0.2861, 0.6553], ["C", "2i", 0.15, 0.6709, 0.2827], ["C", "2i", 0.1315, 0.6192, 0.6578], ["C", "2i", 0.1626, 0.4805, 0.25], ["C", "2i", 0.1466, 0.426, 0.6231], ["C", "2i", 0.2284, 0.7346, 0.005], ["C", "2i", 0.3024, 0.3792, 0.5569], ["C", "2i", 0.3247, 0.1796, 0.5192], ["C", "2i", 0.3444, 0.2601, 0.9094], ["C", "2i", 0.4476, -0.0009, 0.1333], ["H", "2i", 0.031, 0.1895, 0.2549], ["H", "2i", 0.0078, 0.1381, 0.6309], ["H", "2i", 0.0979, 0.8318, 0.9905], ["H", "2i", 0.1607, 0.6141, 0.0394], ["H", "2i", 0.2608, 0.7816, 0.2595], ["H", "2i", 0.2705, 0.1554, 0.4326], ["H", "2i", 0.1897, 0.1598, 0.8667], ["H", "2i", 0.2653, 0.682, 0.9303], ["H", "2i", 0.2228, 0.0736, 0.5502], ["H", "2i", 0.3041, 0.3015, 0.173], ["H", "2i", 0.3208, 0.3101, 0.9872], ["H", "2i", 0.3568, 0.6989, 0.5847], ["H", "2i", 0.3617, 0.3796, 0.8649], ["H", "2i", 0.379, 0.9402, 0.8143], ["H", "2i", 0.5106, 0.1595, 0.5425], ["O", "2i", 0.2707, 0.0815, 0.129], ["O", "2i", 0.2603, 0.7632, 0.6311], ["O", "2i", 0.3128, 0.4421, 0.1906], ["N", "2i", 0.4453, 0.8334, 0.0771], ["N", "2i", 0.4271, 0.5222, 0.5311]], "relaxed_in": "r²SCAN+rVV10", "starting_structure": "a measured one from the Crystallography Open Database"}, "ground_state": {"method": "r²SCAN+rVV10", "program": "dft", "energy_above_hull_meV_per_atom": 173, "magnetic_order": "none"}, "notes_on_the_results": {"notes": ["Electrons, whose edge lies at the zone-boundary point k = (0.5, 0, 0): 10.6 mₑ at 21° from the normal to the bc plane, 23.1 at 15° from b and 940 normal to the ab plane, with a harmonic mean of 21.6. Their density-of-states mass, with all bands and valleys, is 9.45 mₑ. At the edge's own wavevector, the next band lies 1.34 eV higher. Among the states within 0.1 eV of the edge, that vertical distance falls to about 1.22 eV.", "Holes, whose edge lies at the zone-boundary point k = (0, 0, 0.5): 0.63 mₑ along a, 600 at 13° from [01−1] and 670 at 24° from [111], with a harmonic mean of 1.88. Their density-of-states mass, with all bands and valleys, is 5.50 mₑ. At the edge's own wavevector, the next band lies 0.93 eV lower. Among the states within 0.1 eV of the edge, that vertical distance falls to about 0.86 eV.", "The remaining notes are on the crystal's structure and ground state.", "Its volume ends 9% smaller than in the measured structure from which it began. The calculation leaves out thermal and zero-point expansion."]}, "run_times": {"this_property": ["r²SCAN+rVV10 single point with band energies, 5 runs (62 atoms, 24 k-points): from 20 s (bands at 61 k-points) to 54 s (bands at 320 k-points) on 16 vCPUs (AMD EPYC), summing to 3.0 min.", "BoltzTraP2, band interpolation and Boltzmann transport (62 atoms, 2 bands, 535 irreducible k-points): 4 s on 4 vCPUs (AMD EPYC).", "Together these used 49 vCPU-minutes."]}}